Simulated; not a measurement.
{"formula": "Au7Sn5", "space_group": "P-1", "property": "Bader charges", "method": {"name": "r²SCAN, with Bader's analysis of the density", "program": "our DFT code", "known_error": "In our tests on over 100 crystals, our DFT code's and VASP's mean charges of an element differed by 0.01 e in the median, and by about 0.3 e at most, in perchlorates, where our DFT code's match a calculation with all the electrons."}, "notes": ["Sites are numbered by element in the order of the structure's list, and are given only where an element's atoms differ by 0.05 e or more.", "A Bader charge is not an oxidation state: in a salt it's usually smaller, and in an alloy it also counts how the atoms share the space.", "Our own script averages the atoms' charges, and gives any maximum of the density on a bond between two like atoms of a non-metal or metalloid to those atoms.", "Electrons between the atoms, as in an electride, count as an atom's unless the density has a maximum there.", "The values leave out spin–orbit coupling."], "structure": {"cell": {"a": 3.957, "b": 6.581, "c": 11.166, "alpha": 73.92, "beta": 82.69, "gamma": 72.4}, "sites": [["Au", "1a", 0, 0, 0], ["Au", "2i", 0.1353, 0.574, 0.7271], ["Au", "2i", 0.1652, 0.1663, 0.5064], ["Au", "2i", 0.1881, 0.7769, 0.2549], ["Sn", "1h", 0.5, 0.5, 0.5], ["Sn", "2i", 0.3599, 0.3285, 0.9587], ["Sn", "2i", 0.4768, 0.8988, 0.7321]], "relaxed_in": "r²SCAN", "starting_structure": "a calculated one from the Alexandria database"}, "values": {"mean_charges_e": {"Au": -0.5, "Sn": 0.7}, "charges_of_unlike_sites_e": {"Au1": -0.61, "Au2": -0.53, "Au3": -0.47, "Au4": -0.44, "Sn1": 0.87, "Sn2": 0.54, "Sn3": 0.77}, "mean_basin_volumes_Å3": {"Au": 22.9, "Sn": 21.1}}, "ground_state": {"method": "r²SCAN", "program": "our DFT code", "energy_above_hull_meV_per_atom": 72, "magnetic_order": "none"}, "run_times": {"this_property": ["Our DFT code, r²SCAN single point with Bader charges (12 atoms, 384 k-points): 29 s on 16 vCPUs (AMD EPYC)."]}}